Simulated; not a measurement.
{"formula": "Zr6VAs2", "space_group": "P-62m", "property": "Bader charges", "method": {"name": "r²SCAN, with Bader's analysis of the density", "program": "our DFT code", "known_error": "In our tests on over 100 crystals, our DFT code's and VASP's mean charges of an element differed by 0.01 e in the median, and by about 0.3 e at most, in perchlorates, where our DFT code's match a calculation with all the electrons."}, "notes": ["Sites are numbered by element in the order of the structure's list, and are given only where an element's atoms differ by 0.05 e or more.", "A Bader charge is not an oxidation state: in a salt it's usually smaller, and in an alloy it also counts how the atoms share the space.", "Our own script averages the atoms' charges, and gives any maximum of the density on a bond between two like atoms of a non-metal or metalloid to those atoms.", "Electrons between the atoms, as in an electride, count as an atom's unless the density has a maximum there."], "caution": "The crystal's structure or ground state is in some doubt; see the notes after the results.", "values": {"mean_charges_e": {"Zr": 0.89, "V": -1.57, "As": -1.88}, "charges_of_unlike_sites_e": {"Zr1": 1.06, "Zr2": 0.72}, "mean_basin_volumes_Å3": {"Zr": 17.8, "V": 21.9, "As": 25.8}}, "structure": {"cell": {"a": 7.455, "c": 3.739}, "sites": [["Zr", "3f", 0.4144, 0, 0], ["Zr", "3g", 0.7502, 0, 0.5], ["V", "1a", 0, 0, 0], ["As", "2d", "1/3", "2/3", 0.5]], "relaxed_in": "r²SCAN", "starting_structure": "a calculated one from the Open Quantum Materials Database"}, "ground_state": {"method": "r²SCAN", "program": "our DFT code", "energy_above_hull_meV_per_atom": 84, "magnetic_order": "antiferromagnetic", "kind_of_order_is_decided_in_this_method": false}, "notes_on_the_results": {"notes": ["The remaining notes are on the crystal's structure and ground state.", "The magnetic order is undecided, since the lowest states are too close to rank with confidence. DFT often gives a metal weak moments that the real one lacks, so this one's may not be real."]}, "run_times": {"this_property": ["Our DFT code, r²SCAN single point with Bader charges, 2 runs (18 atoms, 384 k-points, spin-polarised): 3.4 to 4.2 min each on 16 vCPUs (Intel Xeon)."]}}